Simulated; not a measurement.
{"molecule": "WOCl4(C2H4)", "what": "How tetrachloro(ethylene)oxotungsten ionises, takes up an electron and breaks into ions, in the gas", "formula": "C2H4Cl4OW", "ligands": {"C2H4": "ethylene"}, "about": "Each species is calculated as one molecule in vacuum, in its lowest form found. Molecules are chosen to fill series, and some have never been made.", "series": ["The ions of WOCl4L (L neutral), in the gas", "Ions by the loss of O from WOCl4L (L neutral), in the gas", "Ions by the loss of Cl from WOCl4L (L neutral), in the gas", "Ions by the loss of L from WOCl4L (L neutral), in the gas"], "method": {"program": "PySCF 2.15.1, with density fitting. Our own code converges most of its orbitals, by direct minimisation, moves the atoms, and does some of its sums in a faster order.", "structures": "Relaxed in ωB97X-D3(BJ) and def2-TZVP (def2-SVP on C and H past 12 atoms), with core potentials beyond Kr, and with diffuse s and p functions for an anion. Differences of its forces gave the harmonic vibrations. Hirshfeld's charges and spins rest on spherical, spin-restricted Hartree–Fock atoms in their ground configurations, with fractional fillings.", "search": "A neutral's shapes, conformers and spins were searched with the learned potential OrbMol-v2, and then with DFT. Each ion was relaxed in its likely spins, first in def2-SVP, from the neutral's structure, from forms that the potential proposed and, with up to 8 atoms, from stretched and bent ones. It's the lowest form that any start reached, even if its bonds changed. Other isomers weren't searched for, and may lie lower. For WCl4(C2H4)⁺, a low form with other bonds that the search had passed over was then tried in ωB97M-V. Whatever its spin, such a further form is given only if, with the shared terms, it's over 0.05 eV below the first in ωB97M-V, and below it in another functional too.", "energies": "Differences of single points on those structures, with all electrons and scalar relativity (X2C), in x2c-TZVPPall with diffuse s, p and d functions (on H, x2c-TZVPall with a diffuse s). Each electronic state is the lowest found in ωB97X-D3(BJ), and the other methods start from it. Open shells are unrestricted, and so is a singlet where that was found to lower it. The main method is ωB97M-V, whose VV10 term is added after convergence, and B2GP-PLYP is a double hybrid. Each species has the spin that is lowest in ωB97M-V, unless all three other functionals put another lower. PBE0, and r²SCAN more so, tend to spread a hole or an extra electron too widely, which makes such ions too stable. An anion counts only if it holds its electron, in ωB97M-V and at its own structure, since the energy of one that doesn't depends on the basis.", "shared_terms": "Every method's value includes the same spin–orbit shift, from two-component X2C with Boettger's screening, in a split-valence basis, with 30% exact and 70% non-collinear Slater exchange, whose spin part is scaled where a transition metal's spin would otherwise change. In tests that scaling itself lowered a state by up to 0.14 eV (2% of an ionisation energy), and which states had it isn't recorded. The shift can also miss much of a degenerate level's lowering, which matters most in small radicals of heavy metals. Adiabatic values and thresholds are for 0 K, with the same unscaled zero-point energies. Vertical ones have none. An affinity is positive where the anion lies below the neutral.", "neutrals_whose_search_was_refined_in_PBE0-D3(BJ)_in_dft": ["WOCl4(C2H4)", "WOCl4", "C2H4"]}, "checks_against_measurements": ["On 24 measured vertical ionisation energies of transition metals' compounds (d⁰ and d¹⁰ halides and oxides, metallocenes and two carbonyls), ωB97M-V is off by a mean of 0.22 eV (2.3%), which passes the limit of 5% that was set beforehand, as do its trends. It had no case like this one, so this counts as unchecked.", "On 23 measured adiabatic ionisation energies of transition metals' compounds (small oxides, carbonyls, Cp compounds and three monofluorides), ωB97M-V is off by a mean of 0.22 eV (2.9%), which passes the limit of 5% that was set beforehand, as do its trends. It had no case like this one, so this counts as unchecked.", "On 36 measured adiabatic electron affinities of transition metals' compounds (mostly oxides and carbonyls, with only two halides), ωB97M-V is off by a mean of 0.20 eV (9.8%), which passes the limit of 12% that was set beforehand, as do its trends. It had no case like this one, so this counts as unchecked.", "On 14 measured vertical detachment energies (two thirds of them of metal halides' closed-shell anions), ωB97M-V is off by a mean of 0.13 eV (2.7%), but that is too few to judge. It gave no value for 1 more. Its mean signed error is -2.0%, and its largest is 0.22 eV. Its differences between related molecules are 17% off, and 5 of the 5 that are clearly not zero have the right sign. The other methods' mean errors are PBE0-D3(BJ) 11.1% on 14, r²SCAN-D4 15.0% on 14, B2GP-PLYP-D3(BJ) 5.4% on 14, CCSD(T) 1.2% on 14.", "On 16 measured thresholds of dissociative ionisation (of halomethanes, three hydrides and three carbonyls), ωB97M-V is off by a mean of 0.25 eV (2.1%), which passes the limit of 3% that was set beforehand, as do its trends. It had no case like this one, so this counts as unchecked.", "Vertical affinities and the other thresholds have no check of their own."], "check_of_the_search": "120 of these molecules, of up to 25 atoms, were drawn at random and calculated again from other starts, with twice the search. Of 63 main-group ones, 59 kept their ionisation energies and adiabatic affinity within 0.05 eV (about 0.5% of an ionisation energy), and in 1 a value changed by over 0.2 eV or only one search found the ion. Of 57 with a transition metal, 54 kept their ionisation energies and adiabatic affinity within 0.05 eV (about 0.5% of an ionisation energy), and in none a value changed by over 0.2 eV or only one search found the ion.", "check_in_a_second_code": "Psi4 1.11 repeated ωB97M-V's single points for 56 small molecules drawn at random, from its own first guess and with no search for the electronic state. Of 99 adiabatic ionisation energies and affinities, 88 agree within 0.02 eV (about 0.2% of an ionisation energy, or 1% of an affinity), and 9 differ by over 0.1 eV. In 8 of those Psi4's total energies are the higher, as they would be if it stopped in a higher state. The median difference is 0.3 meV. ", "doubts": ["Some of these results are doubtful; see the notes after them."], "ionisation": {"vertical_ionisation_energy": {"eV": {"ωB97M-V": 10.65, "PBE0-D3(BJ)": 10.39, "r²SCAN-D4": 10.06, "B2GP-PLYP-D3(BJ)": 10.61}, "agreement": "They agree on its sign, and span 0.59 eV (6% of ωB97M-V's).", "of_which_eV": {"spin–orbit": -0.01}}, "adiabatic_ionisation_energy": {"the_ion_is": "rearranged", "eV": {"ωB97M-V": 9.44, "PBE0-D3(BJ)": 9.2, "r²SCAN-D4": 9.1, "B2GP-PLYP-D3(BJ)": 9.42}, "agreement": "They agree on its sign, and span 0.34 eV (4% of ωB97M-V's).", "of_which_eV": {"zero-point": -0.04, "spin–orbit": 0.0}}, "the_ion's_relaxation_from_the_neutral's_structure_in_ωB97M-V_eV": -1.18, "the_orbital_that_is_emptied_in_ωB97M-V": {"percent_on": {"C 2p": 68, "Cl 3p": 27}, "rms_radius_Å": 2.1, "without_that_electron_it_is_a": "doublet"}, "notes": ["WOCl4(C2H4)⁺ has 2 stretched or broken W–C bonds (3.69, 4.94 Å) and 1 new Cl–C contact at a bonding distance (2.01 Å).", "A spectrum is unlikely to show the adiabatic value, since that form is so unlike the neutral, and a barrier may lie between them."]}, "attachment": {"vertical_electron_affinity": {"eV": {"ωB97M-V": 3.45, "PBE0-D3(BJ)": 3.2, "r²SCAN-D4": 2.98, "B2GP-PLYP-D3(BJ)": 3.1}, "agreement": "They agree on its sign, and span 0.47 eV (14% of ωB97M-V's).", "of_which_eV": {"spin–orbit": 0.02}}, "adiabatic_electron_affinity": {"eV": {"ωB97M-V": 3.75, "PBE0-D3(BJ)": 3.45, "r²SCAN-D4": 3.27, "B2GP-PLYP-D3(BJ)": 3.39}, "agreement": "They agree on its sign, and span 0.48 eV (13% of ωB97M-V's).", "of_which_eV": {"zero-point": 0.04, "spin–orbit": 0.01}}, "anion's_vertical_detachment_energy": {"eV": {"ωB97M-V": 3.95, "PBE0-D3(BJ)": 3.66, "r²SCAN-D4": 3.42, "B2GP-PLYP-D3(BJ)": 3.55}, "agreement": "They agree on its sign, and span 0.53 eV (13% of ωB97M-V's).", "of_which_eV": {"spin–orbit": 0.02}}, "the_ion's_relaxation_from_the_neutral's_structure_in_ωB97M-V_eV": -0.28, "the_extra_electron's_orbital_in_the_relaxed_anion_in_ωB97M-V": {"percent_on": {"W 5d": 68, "Cl 3p": 29}, "rms_radius_Å": 1.7, "without_that_electron_it_is_a": "singlet"}}, "breaking": {"a_threshold_is": "The least energy that an electron has to bring, for two parts at rest in their lowest forms. An ion can appear later than that, since no barrier or rate of breaking is calculated, and attachment happens only at the molecule's resonances, which aren't calculated either. A negative threshold means that the step gives out energy. To break a bond into neutrals or an ion pair, an electron usually has to excite the molecule first, which can take several eV more than the energy given. Only the breaks that are listed were calculated, and another, such as one within a ligand or the loss of H2 or HX, may need less.", "breaks": [{"parts": [{"species": "WCl4(C2H4)", "name": "tetrachloro(ethylene)tungsten", "spins": {"WCl4(C2H4)": "singlet", "WCl4(C2H4)⁺": "doublet", "WCl4(C2H4)⁻": "doublet"}, "in_ωB97M-V_eV": {"adiabatic ionisation energy": 7.97, "adiabatic electron affinity": 3.37}}, {"species": "O", "name": "oxygen atom", "spins": {"O": "triplet", "O⁺": "quartet", "O⁻": "doublet"}, "in_ωB97M-V_eV": {"adiabatic ionisation energy": 13.79, "adiabatic electron affinity": 1.47}}], "thresholds": [{"bond dissociation energy at 0 K": "WOCl4(C2H4) → WCl4(C2H4) + O", "eV": {"ωB97M-V": 5.69, "PBE0-D3(BJ)": 5.55, "r²SCAN-D4": 5.9, "B2GP-PLYP-D3(BJ)": 5.98}, "agreement": "They agree on its sign, and span 0.43 eV (8% of ωB97M-V's).", "of_which_eV": {"zero-point": -0.1, "spin–orbit": 0.0}}, {"dissociative ionisation": "e⁻ + WOCl4(C2H4) → WCl4(C2H4)⁺ + O + 2 e⁻", "eV": {"ωB97M-V": 13.66, "PBE0-D3(BJ)": 13.55, "r²SCAN-D4": 13.87, "B2GP-PLYP-D3(BJ)": 13.96}, "agreement": "They agree on its sign, and span 0.41 eV (3% of ωB97M-V's).", "of_which_eV": {"zero-point": -0.08, "spin–orbit": -0.01}, "dissociation_energy_of_WOCl4(C2H4)⁺_into_these_in_ωB97M-V_eV": 4.22}, {"dissociative ionisation": "e⁻ + WOCl4(C2H4) → WCl4(C2H4) + O⁺ + 2 e⁻", "eV": {"ωB97M-V": 19.48, "PBE0-D3(BJ)": 19.38, "r²SCAN-D4": 19.59, "B2GP-PLYP-D3(BJ)": 19.62}, "agreement": "They agree on its sign, and span 0.24 eV (1% of ωB97M-V's).", "of_which_eV": {"zero-point": -0.1, "spin–orbit": 0.0}, "dissociation_energy_of_WOCl4(C2H4)⁺_into_these_in_ωB97M-V_eV": 10.03}, {"dissociative attachment": "e⁻ + WOCl4(C2H4) → WCl4(C2H4)⁻ + O", "eV": {"ωB97M-V": 2.32, "PBE0-D3(BJ)": 2.38, "r²SCAN-D4": 2.85, "B2GP-PLYP-D3(BJ)": 2.83}, "agreement": "They agree on its sign, and span 0.53 eV (23% of ωB97M-V's).", "of_which_eV": {"zero-point": -0.12, "spin–orbit": -0.03}, "dissociation_energy_of_WOCl4(C2H4)⁻_into_these_in_ωB97M-V_eV": 6.07}, {"dissociative attachment": "e⁻ + WOCl4(C2H4) → WCl4(C2H4) + O⁻", "eV": {"ωB97M-V": 4.22, "PBE0-D3(BJ)": 4.18, "r²SCAN-D4": 4.41, "B2GP-PLYP-D3(BJ)": 4.6}, "agreement": "They agree on its sign, and span 0.42 eV (10% of ωB97M-V's).", "of_which_eV": {"zero-point": -0.1, "spin–orbit": 0.0}, "dissociation_energy_of_WOCl4(C2H4)⁻_into_these_in_ωB97M-V_eV": 7.97}, {"ion pair": "e⁻ + WOCl4(C2H4) → WCl4(C2H4)⁺ + O⁻ + e⁻", "eV": {"ωB97M-V": 12.19, "PBE0-D3(BJ)": 12.19, "r²SCAN-D4": 12.38, "B2GP-PLYP-D3(BJ)": 12.58}, "agreement": "They agree on its sign, and span 0.39 eV (3% of ωB97M-V's).", "of_which_eV": {"zero-point": -0.08, "spin–orbit": -0.01}}]}, {"parts": [{"species": "WOCl3(C2H4)", "name": "trichloro(ethylene)oxotungsten", "spins": {"WOCl3(C2H4)": "doublet", "WOCl3(C2H4)⁺": "singlet", "WOCl3(C2H4)⁻": "singlet"}, "in_ωB97M-V_eV": {"adiabatic ionisation energy": 8.09, "adiabatic electron affinity": 3.28}}, {"species": "Cl", "name": "chlorine atom", "spins": {"Cl": "doublet", "Cl⁺": "triplet", "Cl⁻": "singlet"}, "in_ωB97M-V_eV": {"adiabatic ionisation energy": 12.99, "adiabatic electron affinity": 3.59}}], "thresholds": [{"bond dissociation energy at 0 K": "WOCl4(C2H4) → WOCl3(C2H4) + Cl", "eV": {"ωB97M-V": 2.54, "PBE0-D3(BJ)": 2.7, "r²SCAN-D4": 2.91, "B2GP-PLYP-D3(BJ)": 2.82}, "agreement": "They agree on its sign, and span 0.37 eV (15% of ωB97M-V's).", "of_which_eV": {"zero-point": -0.04, "spin–orbit": -0.06}}, {"dissociative ionisation": "e⁻ + WOCl4(C2H4) → WOCl3(C2H4)⁺ + Cl + 2 e⁻", "eV": {"ωB97M-V": 10.63, "PBE0-D3(BJ)": 10.57, "r²SCAN-D4": 10.62, "B2GP-PLYP-D3(BJ)": 10.55}, "agreement": "They agree on its sign, and span 0.08 eV (1% of ωB97M-V's).", "of_which_eV": {"zero-point": -0.02, "spin–orbit": -0.05}, "dissociation_energy_of_WOCl4(C2H4)⁺_into_these_in_ωB97M-V_eV": 1.19}, {"dissociative ionisation": "e⁻ + WOCl4(C2H4) → WOCl3(C2H4) + Cl⁺ + 2 e⁻", "eV": {"ωB97M-V": 15.53, "PBE0-D3(BJ)": 15.67, "r²SCAN-D4": 15.93, "B2GP-PLYP-D3(BJ)": 15.7}, "agreement": "They agree on its sign, and span 0.40 eV (3% of ωB97M-V's).", "of_which_eV": {"zero-point": -0.04, "spin–orbit": -0.03}, "dissociation_energy_of_WOCl4(C2H4)⁺_into_these_in_ωB97M-V_eV": 6.08}, {"dissociative attachment": "e⁻ + WOCl4(C2H4) → WOCl3(C2H4)⁻ + Cl", "eV": {"ωB97M-V": -0.74, "PBE0-D3(BJ)": -0.63, "r²SCAN-D4": -0.4, "B2GP-PLYP-D3(BJ)": -0.53}, "agreement": "They agree on its sign, and span 0.34 eV (46% of ωB97M-V's).", "of_which_eV": {"zero-point": -0.05, "spin–orbit": -0.07}, "dissociation_energy_of_WOCl4(C2H4)⁻_into_these_in_ωB97M-V_eV": 3.01}, {"dissociative attachment": "e⁻ + WOCl4(C2H4) → WOCl3(C2H4) + Cl⁻", "eV": {"ωB97M-V": -1.05, "PBE0-D3(BJ)": -0.82, "r²SCAN-D4": -0.66, "B2GP-PLYP-D3(BJ)": -0.69}, "agreement": "They agree on its sign, and span 0.39 eV (37% of ωB97M-V's).", "of_which_eV": {"zero-point": -0.04, "spin–orbit": -0.02}, "dissociation_energy_of_WOCl4(C2H4)⁻_into_these_in_ωB97M-V_eV": 2.71}, {"ion pair": "e⁻ + WOCl4(C2H4) → WOCl3(C2H4)⁺ + Cl⁻ + e⁻", "eV": {"ωB97M-V": 7.05, "PBE0-D3(BJ)": 7.05, "r²SCAN-D4": 7.05, "B2GP-PLYP-D3(BJ)": 7.05}, "agreement": "They agree on its sign, and span 0.00 eV (0% of ωB97M-V's).", "of_which_eV": {"zero-point": -0.02, "spin–orbit": -0.01}}]}, {"parts": [{"species": "WOCl4", "name": "tetrachlorooxotungsten", "spins": {"WOCl4": "singlet", "WOCl4⁺": "doublet", "WOCl4⁻": "doublet"}, "in_ωB97M-V_eV": {"adiabatic ionisation energy": 10.39, "adiabatic electron affinity": 3.85}}, {"species": "C2H4", "name": "ethylene", "spins": {"C2H4": "singlet", "C2H4⁺": "doublet"}, "in_ωB97M-V_eV": {"adiabatic ionisation energy": 10.23}, "notes": ["No form of C2H4⁻ was found that holds its electron and lies less than 1 eV above C2H4, in ωB97X-D3(BJ) and without zero-point energy."]}], "thresholds": [{"bond dissociation energy at 0 K": "WOCl4(C2H4) → WOCl4 + C2H4", "eV": {"ωB97M-V": 0.28, "PBE0-D3(BJ)": 0.27, "r²SCAN-D4": 0.23, "B2GP-PLYP-D3(BJ)": 0.34}, "agreement": "They agree on its sign, and span 0.11 eV (39% of ωB97M-V's).", "of_which_eV": {"zero-point": -0.08, "spin–orbit": 0.01}}, {"dissociative ionisation": "e⁻ + WOCl4(C2H4) → WOCl4⁺ + C2H4 + 2 e⁻", "eV": {"ωB97M-V": 10.67, "PBE0-D3(BJ)": 10.52, "r²SCAN-D4": 10.44, "B2GP-PLYP-D3(BJ)": 10.64}, "agreement": "They agree on its sign, and span 0.23 eV (2% of ωB97M-V's).", "of_which_eV": {"zero-point": -0.07, "spin–orbit": 0.0}, "dissociation_energy_of_WOCl4(C2H4)⁺_into_these_in_ωB97M-V_eV": 1.22}, {"dissociative ionisation": "e⁻ + WOCl4(C2H4) → WOCl4 + C2H4⁺ + 2 e⁻", "eV": {"ωB97M-V": 10.51, "PBE0-D3(BJ)": 10.48, "r²SCAN-D4": 10.4, "B2GP-PLYP-D3(BJ)": 10.61}, "agreement": "They agree on its sign, and span 0.21 eV (2% of ωB97M-V's).", "of_which_eV": {"zero-point": -0.14, "spin–orbit": 0.01}, "dissociation_energy_of_WOCl4(C2H4)⁺_into_these_in_ωB97M-V_eV": 1.07}, {"dissociative attachment": "e⁻ + WOCl4(C2H4) → WOCl4⁻ + C2H4", "eV": {"ωB97M-V": -3.57, "PBE0-D3(BJ)": -3.29, "r²SCAN-D4": -3.13, "B2GP-PLYP-D3(BJ)": -3.18}, "agreement": "They agree on its sign, and span 0.44 eV (12% of ωB97M-V's).", "of_which_eV": {"zero-point": -0.1, "spin–orbit": 0.0}, "dissociation_energy_of_WOCl4(C2H4)⁻_into_these_in_ωB97M-V_eV": 0.18}, {"ion pair": "e⁻ + WOCl4(C2H4) → WOCl4⁻ + C2H4⁺ + e⁻", "eV": {"ωB97M-V": 6.67, "PBE0-D3(BJ)": 6.92, "r²SCAN-D4": 7.04, "B2GP-PLYP-D3(BJ)": 7.1}, "agreement": "They agree on its sign, and span 0.43 eV (6% of ωB97M-V's).", "of_which_eV": {"zero-point": -0.16, "spin–orbit": 0.0}}]}], "notes": ["In ωB97M-V the lowest dissociative ionisation here is e⁻ + WOCl4(C2H4) → WOCl4 + C2H4⁺ + 2 e⁻, at 10.51 eV. Another is lower in B2GP-PLYP-D3(BJ).", "In ωB97M-V the lowest dissociative attachment here is e⁻ + WOCl4(C2H4) → WOCl4⁻ + C2H4, at -3.57 eV. It's the lowest in the other methods too."]}, "structures": [{"species": "WOCl4(C2H4)", "spin": "singlet", "in_ωB97X-D3(BJ)": {"parts": [{"part": "W", "count": 1, "Hirshfeld_charge_e": 0.67}, {"part": "O", "count": 1, "distances_Å": {"W–O": 1.659}, "Hirshfeld_charge_e": -0.22}, {"part": "Cl", "count": 4, "distances_Å": {"W–Cl": 2.289}, "Hirshfeld_charge_e": -0.12}, {"part": "C2H4", "count": 1, "distances_Å": {"W–C": [3.066, 3.066]}, "Hirshfeld_charge_e": 0.03}], "angles_degrees": {"C2H4–W–Cl": [78, 82], "C2H4–W–O": [180], "Cl–W–Cl": [88, 156, 163], "Cl–W–O": [98, 102]}, "zero_point_energy_eV": 1.723, "atoms_Å": "W 0.000 0.000 0.000; O 1.110 0.995 -0.728; Cl 0.732 -2.078 -0.621; Cl -1.525 -0.105 -1.715; Cl 1.082 -0.295 2.005; Cl -1.377 1.503 1.041; C -2.387 -1.763 0.771; C -1.625 -1.817 1.860; H -2.284 -2.487 -0.029; H -3.155 -1.007 0.654; H -0.873 -2.587 1.988; H -1.743 -1.107 2.671"}}, {"species": "WOCl4(C2H4)⁺", "spin": "doublet", "⟨S²⟩_in_ωB97M-V": 0.76, "starts_relaxed": {"by the learned potential": 21, "by DFT": 4}, "in_ωB97X-D3(BJ)": {"parts": [{"part": "W", "count": 1, "Hirshfeld_charge_e": 0.73, "Hirshfeld_spin": 0.01}, {"part": "O", "count": 1, "distances_Å": {"W–O": 1.659}, "Hirshfeld_charge_e": -0.19, "Hirshfeld_spin": 0.0}, {"part": "Cl", "count": 1, "distances_Å": {"W–Cl": 2.551}, "Hirshfeld_charge_e": 0.06, "Hirshfeld_spin": 0.17}, {"part": "Cl", "count": 2, "distances_Å": {"W–Cl": 2.234}, "Hirshfeld_charge_e": -0.01, "Hirshfeld_spin": 0.0}, {"part": "Cl", "count": 1, "distances_Å": {"W–Cl": 2.205}, "Hirshfeld_charge_e": 0.04, "Hirshfeld_spin": 0.0}, {"part": "C2H4", "count": 1, "distances_Å": {"W–C": [3.688, 4.942]}, "Hirshfeld_charge_e": 0.36, "Hirshfeld_spin": 0.8}], "angles_degrees": {"C2H4–W–Cl": [27, 72, 104, 161], "C2H4–W–O": [71], "Cl–W–Cl": [79, 82, 95, 134, 169], "Cl–W–O": [89, 102, 110, 112]}, "zero_point_energy_eV": 1.684, "atoms_Å": "W 0.000 0.000 0.000; O -0.130 1.651 -0.087; Cl 2.526 0.259 0.244; Cl 0.168 -0.634 2.135; Cl -2.095 -0.646 -0.238; Cl 0.707 -0.868 -1.925; C 4.231 1.958 1.638; C 2.849 1.598 1.714; H 4.978 1.387 2.176; H 4.554 2.765 0.992; H 2.131 2.357 1.417; H 2.545 1.003 2.569"}}, {"species": "WOCl4(C2H4)⁻", "spin": "doublet", "⟨S²⟩_in_ωB97M-V": 0.76, "starts_relaxed": {"by the learned potential": 21, "by DFT": 3}, "in_ωB97X-D3(BJ)": {"parts": [{"part": "W", "count": 1, "Hirshfeld_charge_e": 0.49, "Hirshfeld_spin": 0.81}, {"part": "O", "count": 1, "distances_Å": {"W–O": 1.669}, "Hirshfeld_charge_e": -0.3, "Hirshfeld_spin": -0.03}, {"part": "Cl", "count": 4, "distances_Å": {"W–Cl": 2.361}, "Hirshfeld_charge_e": -0.27, "Hirshfeld_spin": 0.06}, {"part": "C2H4", "count": 1, "distances_Å": {"W–C": [3.232, 3.239]}, "Hirshfeld_charge_e": -0.09, "Hirshfeld_spin": 0.0}], "angles_degrees": {"C2H4–W–Cl": [76, 79], "C2H4–W–O": [180], "Cl–W–Cl": [87, 151, 159], "Cl–W–O": [101, 104]}, "zero_point_energy_eV": 1.685, "atoms_Å": "W 0.000 0.000 0.000; O 1.139 0.975 -0.733; Cl 0.664 -2.196 -0.559; Cl -1.615 -0.166 -1.726; Cl 1.014 -0.348 2.114; Cl -1.462 1.514 1.070; C -2.537 -1.827 0.848; C -1.784 -1.870 1.941; H -2.411 -2.545 0.046; H -3.273 -1.046 0.699; H -1.016 -2.624 2.071; H -1.878 -1.126 2.724"}}], "notes_on_the_results": {"doubts": ["The methods disagree on the spin of WCl4(C2H4): the triplet is lower in ωB97M-V, by up to 0.03 eV. The relaxed WCl4(C2H4) is taken as the singlet in every method."]}, "run_times": ["ωB97X-D3(BJ) relaxations of a neutral species, with its vibrations, and its single points in four functionals and with spin–orbit coupling, and its ions at that structure, its Hartree–Fock orbitals and its dipole in small fields, in PySCF, 4 runs (6 to 12 atoms): 1,212 to 2,333 s each on 8 vCPUs (AMD EPYC).", "search over the ions' shapes, conformers and spins, with the learned potential OrbMol-v2, 5 runs (6 to 12 atoms): 25 to 76 s each on 4 vCPUs (AMD EPYC).", "ωB97X-D3(BJ) relaxations of a cation, with its vibrations, and its single points in four functionals and with spin–orbit coupling, in PySCF, 4 runs (6 to 12 atoms): 1,241 to 3,038 s each on 8 vCPUs (AMD EPYC).", "ωB97X-D3(BJ) relaxations of an anion, with its vibrations, and its single points in four functionals and with spin–orbit coupling, in PySCF, 4 runs (6 to 12 atoms): 1,300 to 3,768 s each on 8 vCPUs (AMD EPYC, Intel Xeon).", "search over shapes, conformers and spins, with the learned potential OrbMol-v2, 2 runs (11 atoms): 60 to 89 s each on 4 vCPUs (Intel Xeon).", "ωB97X-D3(BJ) relaxations of a cation, with a single point in ωB97M-V, in PySCF (11 atoms): 139 s on 8 vCPUs (AMD EPYC).", "ωB97X-D3(BJ) relaxations of a neutral species, with its vibrations, and its single points in four functionals and with spin–orbit coupling, and its ions at that structure, its Hartree–Fock orbitals and its dipole in small fields, in PySCF, 3 runs (1 to 6 atoms): 20 to 58 s each on 4 vCPUs (AMD EPYC).", "ωB97X-D3(BJ) relaxations of a cation, with its vibrations, and its single points in four functionals and with spin–orbit coupling, in PySCF, 3 runs (1 to 6 atoms): 7 to 63 s each on 4 vCPUs (AMD EPYC).", "ωB97X-D3(BJ) relaxations of an anion, with its vibrations, and its single points in four functionals and with spin–orbit coupling, in PySCF, 2 runs (1 atoms): 10 to 13 s each on 4 vCPUs (AMD EPYC).", "ωB97X-D3(BJ) relaxations of an anion, in PySCF (6 atoms): 246 s on 4 vCPUs (Intel Xeon)."]}